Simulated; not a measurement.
{"formula": "Hf3N4", "space_group": "I-43d", "property": "point defect", "of": {"defect": "interstitial N"}, "method": {"name": "HSE06 supercell at one k-point, with the atoms held where r²SCAN left them after a search in PBEsol, and corrected for its size", "program": "VASP 6.6.1, with our DFT code for the band gap and the permittivities, and pydefect 0.10.1 for the correction", "known_error": "This sort of defect wasn't checked systematically, but donors' levels deeper than 0.1 eV were 0.3 eV from measured ones on average, and anion vacancies' 0.5 eV."}, "notes": ["Each charge's spin was chosen in PBEsol, at a k-point that splits degenerate levels, so a higher one may be the true one. Only the nearest neighbours are listed, so longer bonds may be left out.", "The remaining notes are on the crystal's structure and ground state.", "The measured crystal that matches it was made under high pressure, and may be only metastable at normal pressure.", "A real form can lie above another if it is made at high pressure or temperature. DFT can also misrank two forms, as r²SCAN puts rutile above anatase, and hcp Co above bcc.", "The gap in r²SCAN is typically 20 to 30% too narrow, by our tests.", "With spin–orbit coupling a gap in r²SCAN is usually too narrow, so it needn't be nearer the real one than the gap without."], "caution": "Some of these results are doubtful; see the notes after them.", "structure": {"cell": {"a": 6.708}, "sites": [["Hf", "12a", 0.375, 0, 0.25], ["N", "16c", 0.0649, 0.0649, 0.0649]], "relaxed_in": "r²SCAN", "starting_structure": "a measured one from the Crystallography Open Database"}, "values": {"host_band_gap_eV": 1.95, "stable_charges": null, "transition_levels": [{"charges": "+1/0", "above_valence_band_eV": 0.56, "below_conduction_band_eV": 1.39}, {"charges": "0/-1", "above_valence_band_eV": 0.62, "below_conduction_band_eV": 1.33}]}, "ground_state": {"method": "r²SCAN", "program": "our DFT code", "energy_above_hull_meV_per_atom": 87, "magnetic_order": "none"}, "notes_on_the_results": {"notes": ["Charges from +1 to −3 were calculated, in a supercell of 56 atoms whose images lie 9.5 Å apart. There, at one mean-value k-point, away from Γ, VASP relaxed 16 defect structures with PBEsol, and then, with r²SCAN, the best at each charge that the defect held. A relaxation stops, often at its first step in the second functional, once it is predicted to gain under 4 meV more in the first or 8 meV in the second, and that gain is counted. One that runs out of steps may have up to 50 meV left. The size correction (after Kumagai and Oba) uses a static permittivity of 41.", "VASP then ran HSE06 on three of the defect's structures and on the perfect cell, with the atoms held. Those are the states that were stable in r²SCAN or might become so, and the hybrid hasn't tested any other charge. The valence-band top is the perfect cell's highest level, moved by r²SCAN's step from its k-point to the true top, and the gap of 1.9 eV is HSE06's by our DFT code. These values leave out spin–orbit coupling, which narrows the ground state's gap by 0.11 eV.", "The study in r²SCAN has these doubts. A separate search, for the crystal's doping limits, found this defect lower, with a formation energy at the valence-band top of 2.93 eV at a charge of +3. So which charges are stable isn't settled, nor is any level or energy that this undercuts. The hybrid ran only on its structures, so a level beside a charge of +3 isn't settled here either.", "As the Fermi level rises through the gap, the defect's charge seems to go from +1 to 0, then −1. (+1/0) lies 0.56 eV above the valence-band top and 1.39 eV below the conduction-band bottom. (0/−1) lies 0.62 eV above the valence-band top and 1.33 eV below the conduction-band bottom.", "Counting from the valence-band top, the study from r²SCAN's energies, in the same gap, has (+1/0) at 0.55 eV; (0/−1) at 0.65 eV.", "At a charge of −1, it has 1 N at 1.39 Å. At a charge of 0, with one unpaired electron and 50% of the atoms' spin on two N, it has 1 N at 1.33 Å. At a charge of +1, it has 1 N at 1.28 Å.", "At a charge of 0, HSE06 leaves a force of 0.9 eV/Å, net of any in the perfect cell, on an atom, so that state might gain up to some tenths of an eV by relaxing.", "The charge 0 is stable by only 0.03 eV, which is within this method's error, so it may not be stable at all.", "The remaining notes are on the crystal's structure and ground state.", "The crystal lies 87 meV per atom above another structure of this formula, one from OQMD in space group C2/m."]}, "run_times": {"this_property": ["Our DFT code, HSE06 single point with band energies (14 atoms, 5×5×5 k-mesh, bands at 1 k-point): 54 s on 16 vCPUs (AMD EPYC).", "Our DFT code, r²SCAN single point with band energies (14 atoms, 5×5×5 k-mesh, bands at 4 k-points): 10 s on 4 vCPUs (AMD EPYC).", "Our DFT code, r²SCAN DFPT Γ-point phonons, permittivity and Born charges with their ground state (14 atoms, 6×6×6 k-mesh, further k-points of its own for the field's response): 65 s on 16 vCPUs (AMD EPYC).", "pydefect, finite-size charge corrections, 22 runs: 2 to 4 s each on 4 vCPUs (AMD EPYC), summing to 52 s.", "Its runs, timed or not, include those on the perfect crystal, and the semilocal search for the defect's structures."]}}